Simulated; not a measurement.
{"formula": "Ba2HgF8", "space_group": "Immm", "property": "magnetic ground state among collinear orders", "method": {"name": "r²SCAN", "program": "dft", "known_error": "On oxides and halides that come out as metals without a U in our tests, it told rightly whether a magnet has a net moment or is an antiferromagnet in 25 of 44, and gave moments to 32 of 38 that have no magnetic order. Its competing phases and elements may have used any of our builds. Put on one zero, their energies agreed within 0.13 meV per atom in nine of ten, but about one magnetic run in fifty ended in another state."}, "notes": ["The moments are spins alone, and a site's is that within a sphere whose radius is about 0.4 of its atom's shortest bond.", "A label such as F1 counts that element's sites, in the structure's order.", "The values with spin–orbit coupling rest on a further run, with no atom moved and the spins started along c. All the others leave it out.", "The polarisation is averaged over about 0.1 eV, and is negative since it favours the spin of the negative moments.", "Without a U, r²SCAN can turn an insulating oxide or halide with moments into a metal.", "r²SCAN can give a metal moments that are too large, or that the real one lacks, and can choose the wrong order."], "caution": "Some of these results are doubtful; see the notes after them.", "structure": {"cell": {"a": 4.66, "b": 5.389, "c": 13.343}, "sites": [["Ba", "4i", 0, 0, 0.3318], ["Hg", "2a", 0, 0, 0], ["F", "4h", 0, 0.257, 0.5], ["F", "4j", 0.5, 0, 0.2259], ["F", "8l", 0, 0.2424, 0.1132]], "relaxed_in": "r²SCAN", "starting_structure": "a calculated one from the Alexandria database"}, "values": {"magnetic_order": "ferrimagnetic", "kind_of_order_is_decided_in_this_method": false, "net_moment_μB_per_formula_unit": 0.0, "site_moments_μB": {"Hg": 0.1, "F1": -0.14, "F3": 0.05}, "spin_polarisation_at_fermi_level_percent": -48, "with_spin_orbit": {"net_spin_moment_μB_per_formula_unit": 0.49}, "without_it_on_the_same_k_points": {"net_spin_moment_μB_per_formula_unit": 0.55}, "list_of_orders": [{"order": "parallel spins", "energy_meV_per_magnetic_atom": 0}, {"order": "no moments", "energy_meV_per_magnetic_atom": 31}]}, "ground_state": {"method": "r²SCAN", "program": "dft", "energy_above_hull_meV_per_atom": 7}, "notes_on_the_results": {"notes": ["By their coarse meshes of k-points, the list's energies can be several meV off.", "The magnetic order is undecided, since a rougher run with opposed spins, which are slight within the atomic spheres, ended near or below parallel spins and wasn't followed up. The values are for the lowest of the other states. The sites' moments are cancelled by an opposed spin that is spread over the other atoms and between them.", "No state is clearly lower than this one, of those found from six collinear starts. The list's distances and energies, per Hg, are from rougher runs with fewer k-points, on the structure relaxed from parallel spins. With the two compared states relaxed and with the full k-points, the best other state whose large spins aren't parallel lies 14.4 meV per Hg higher. One rougher run, whose opposed spins are slight within the atomic spheres, ended 1.4 meV per Hg above parallel spins, and isn't counted among the other states. So parallel spins may lead by less or not at all.", "The spin of the negative moments has a gap of 0.54 eV, with the Fermi level within 0.05 eV of its upper edge.", "Its states at the Fermi level have no value with spin–orbit coupling, since the ground state and the further runs with it and without it don't all have the same net moment, which may or may not be the coupling's doing."]}}